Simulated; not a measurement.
{"formula": "C4H6N2O3", "space_group": "P2_12_12_1", "property": "electric field gradients and quadrupole couplings", "method": {"name": "r²SCAN+rVV10", "program": "dft", "known_error": "In our tests on 74 crystals, 83 quadrupole couplings of various elements lay typically 10% from the measured ones, and within 25% four times in five, though small ones can be far off."}, "notes": ["The gradients are for atoms at rest. Vzz is the tensor's principal value of largest size. A coupling is the size of eQVzz/h, for the isotope's tabulated quadrupole moment Q (Stone, IAEA, INDC(NDS)-0833, 2021). A site's number counts its element's sites in the structure's order.", "Our tests had no ²H, and no ¹⁴N in a molecule. Where water or a CH₃, NH₃ or NH₄ group turns, a measured coupling is an average, and can be far smaller.", "The remaining notes are on the crystal's structure and ground state.", "In a crystal of molecules, the gap in r²SCAN+rVV10 was typically 35 to 45% narrower than by G₀W₀ in our tests."], "caution": "Some of these results are doubtful; see the notes after them.", "values": {"sites": {"C1": {"Vzz_1e21_V_per_m2": 3.74, "asymmetry": 0.33}, "C2": {"Vzz_1e21_V_per_m2": 3.52, "asymmetry": 0.3}, "C3": {"Vzz_1e21_V_per_m2": 3.7, "asymmetry": 0.7}, "C4": {"Vzz_1e21_V_per_m2": -1.59, "asymmetry": 0.99}, "H1": {"Vzz_1e21_V_per_m2": 2.62, "asymmetry": 0.05, "isotope": "2H", "quadrupole_coupling_size_MHz": 0.181, "highest_NQR_line_MHz": 0.138}, "H2": {"Vzz_1e21_V_per_m2": 2.72, "asymmetry": 0.07, "isotope": "2H", "quadrupole_coupling_size_MHz": 0.188, "highest_NQR_line_MHz": 0.144}, "H3": {"Vzz_1e21_V_per_m2": 2.6, "asymmetry": 0.05, "isotope": "2H", "quadrupole_coupling_size_MHz": 0.18, "highest_NQR_line_MHz": 0.137}, "H4": {"Vzz_1e21_V_per_m2": 1.63, "asymmetry": 0.15, "isotope": "2H", "quadrupole_coupling_size_MHz": 0.112, "highest_NQR_line_MHz": 0.089}, "H5": {"Vzz_1e21_V_per_m2": 2.87, "asymmetry": 0.01, "isotope": "2H", "quadrupole_coupling_size_MHz": 0.198, "highest_NQR_line_MHz": 0.149}, "H6": {"Vzz_1e21_V_per_m2": 2.9, "asymmetry": 0.01, "isotope": "2H", "quadrupole_coupling_size_MHz": 0.2, "highest_NQR_line_MHz": 0.151}, "O1": {"Vzz_1e21_V_per_m2": 18.2, "asymmetry": 0.98, "isotope": "17O", "quadrupole_coupling_size_MHz": 11.3, "highest_NQR_line_MHz": 2.99}, "O2": {"Vzz_1e21_V_per_m2": 12.0, "asymmetry": 0.04, "isotope": "17O", "quadrupole_coupling_size_MHz": 7.45, "highest_NQR_line_MHz": 2.23}, "O3": {"Vzz_1e21_V_per_m2": -14.3, "asymmetry": 0.1, "isotope": "17O", "quadrupole_coupling_size_MHz": 8.87, "highest_NQR_line_MHz": 2.66}, "N1": {"Vzz_1e21_V_per_m2": -11.7, "asymmetry": 0.14, "Vzz_axis": "at 57° to its shortest bond (to O)", "isotope": "14N", "quadrupole_coupling_size_MHz": 5.77, "highest_NQR_line_MHz": 4.54}, "N2": {"Vzz_1e21_V_per_m2": -5.88, "asymmetry": 0.63, "Vzz_axis": "at 89° to its shortest bond (to N)", "isotope": "14N", "quadrupole_coupling_size_MHz": 2.91, "highest_NQR_line_MHz": 2.64}}}, "structure": {"cell": {"a": 6.309, "b": 7.832, "c": 10.686}, "sites": [["C", "4a", 0.1218, 0.0525, 0.2641], ["C", "4a", 0.116, 0.8219, 0.6692], ["C", "4a", 0.1342, 0.6863, 0.5683], ["C", "4a", 0.2405, 0.9891, 0.6482], ["H", "4a", 0.0523, 0.3388, 0.8089], ["H", "4a", 0.0432, 0.5847, 0.2551], ["H", "4a", 0.1324, 0.9661, 0.3439], ["H", "4a", 0.1382, 0.44, 0.5419], ["H", "4a", 0.143, 0.1025, 0.657], ["H", "4a", 0.1746, 0.0077, 0.0601], ["O", "4a", 0.1236, 0.2975, 0.4504], ["O", "4a", 0.1325, 0.5304, 0.6132], ["O", "4a", 0.1418, 0.7242, 0.458], ["N", "4a", 0.2387, 0.6804, 0.866], ["N", "4a", 0.2473, 0.7936, 0.7808]], "relaxed_in": "r²SCAN+rVV10", "starting_structure": "a measured one from the Crystallography Open Database"}, "ground_state": {"method": "r²SCAN+rVV10", "program": "dft", "energy_above_hull_meV_per_atom": 396, "magnetic_order": "none"}, "notes_on_the_results": {"notes": ["By Löwdin's projections, N1's p orbital along the axis of Vzz holds 1.45 electrons, and the two across it 0.96 each on average; N2's p orbital along the axis of Vzz holds 1.43 electrons, and the two across it 1.14 each on average. These counts move charge from anions to cations, so they compare only between sites with like neighbours, and to about 0.03 electron. In our tests such counts followed large changes of a gradient, but not always those of about 10%.", "Where the asymmetry is near 1, Vzz's sign and axis say little.", "The remaining notes are on the crystal's structure and ground state.", "Its volume ends 8% smaller than in the measured structure from which it began. The calculation leaves out thermal and zero-point expansion."]}, "run_times": {"this_property": ["r²SCAN+rVV10 single point with electric field gradients (60 atoms, 72 k-points): 16 s on 16 vCPUs (AMD EPYC).", "r²SCAN+rVV10 single point (60 atoms, 72 k-points): 33 s on 16 vCPUs (Intel Xeon).", "Together these used 13 vCPU-minutes."]}}